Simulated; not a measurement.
{"formula": "HgCl2", "space_group": "Pnma", "property": "the gap's shift by zero-point motion and by warming, and its slope", "method": {"name": "the gap with temperature, starting from the crystal as relaxed in r²SCAN+rVV10", "program": "VASP 6.6.1; our DFT code; the learned potential PET-OMAD; the learned potential PET-MAD", "settings": {"functional": "r2SCAN"}, "run_in": "r²SCAN", "in_general": "Second-order perturbation theory (Allen, Heine and Cardona, non-adiabatic) shifts the ground state's band edges by PBEsol's or r²SCAN's harmonic phonons, corrected for long polar waves. Thermal expansion comes from a learned potential, which relaxes the crystal itself, and its effect from the ground state's method. Anharmonicity, spin–orbit coupling and excitons are omitted. PBE's zero-point shifts mostly lie within 25% of measured ones (Miglio and others, 2020), and slopes are usually too gentle. A run that names no functional takes r²SCAN where the tool allows that for the crystal, and otherwise PBEsol. In our tests on 15 crystals, r²SCAN's zero-point shifts were 40% over measured ones at the median. PBEsol's shifts are ABINIT's or Quantum ESPRESSO 7.5's, with our own pseudopotentials. r²SCAN's are VASP's, from displaced supercells. Our scripts join the sums and work out α, the expansion, supercells' force constants and, outside ABINIT, the longest waves."}, "caution": "Some of these results are doubtful; see the notes after them.", "structure": {"cell": {"a": 12.642, "b": 5.863, "c": 4.269}, "sites": [["Hg", "4c", 0.1249, 0.25, 0.0462], ["Cl", "4c", 0.2676, 0.25, 0.3831], ["Cl", "4c", 0.4833, 0.25, 0.7941]], "relaxed_in": "r²SCAN+rVV10", "starting_structure": "a measured one from the Crystallography Open Database"}, "values": {"zero-point_shift_of_the_gap_with_r²SCAN's_phonons_in_meV": null, "shift_of_the_gap_at_300_K_from_the_static_crystal's_with_r²SCAN's_phonons_in_meV": null, "change_of_the_gap_with_temperature_near_300_K_with_r²SCAN's_phonons_in_meV/K": null, "change_of_the_gap_with_temperature_near_300_K_at_a_fixed_lattice_with_r²SCAN's_phonons_in_meV/K": null, "zero-point_shift_of_the_gap_at_a_fixed_lattice_with_r²SCAN's_phonons_in_meV": null, "shift_of_the_gap_at_300_K_at_a_fixed_lattice_with_r²SCAN's_phonons_in_meV": null, "band_gap_at_300_K_with_r²SCAN's_phonons_in_eV": null, "Fröhlich_coupling_α_of_the_more_strongly_coupled_carrier_with_r²SCAN's_phonons": null}, "notes_on_the_results": {"notes": ["The gap with temperature, by the non-adiabatic theory of Allen, Heine and Cardona in VASP, with r²SCAN's electrons and harmonic phonons in the ground state's own cell: not settled. In r²SCAN a phonon branch is imaginary or nearly so between the wave vectors that were calculated. Either the crystal is close to a distortion or the interpolation fails, and harmonic averages can't be trusted. What was calculated follows, but may be far off, and counts as no value. Relaxed again in this calculation, the atoms move by up to 0.02 Å. Between the ground state's band edges this calculation has a gap of 3.15 eV.", "At a fixed lattice, zero-point motion moves the valence edge (at Γ) by +100 meV and the conduction edge (at Γ) by −120, and so the gap by −220. At 300 K these are +283, −361 and −644 meV.", "For comparison, the long-range field of polar phonons alone would bind a hole by 76 meV (α = 5.3, with ⟨√m⟩² = 1.4 electron masses), and an electron by 50 meV (α = 3.5, with ⟨√m⟩² = 0.57 electron masses). That is Fröhlich's αħω, with ε∞ = 3.7, ε₀ = 7.6 and a mean polar phonon of 15 meV. The Born charges and ε∞ are by perturbation theory in our DFT code, with r²SCAN.", "The phonons' mean energy is 17 meV. The atoms' root mean square displacements along one axis at 0 and 300 K are, in pm: Cl 6.7 and 19.0; Hg 4.9 and 19.1.", "The crystal distorts, or has imaginary modes at rest or under a slight strain, in the learned potential PET-OMAD, which relaxes the structure in place of DFT. The thermal expansion is left out, since in the learned potential PET-MAD, which relaxes the structure in place of DFT, the crystal's phonons, averaged over its pulls and pushes, have an imaginary mode of 10i cm⁻¹. It may be unstable, or turn so under a slight strain, but a potential can also invent such a mode. Any expansion would have been doubtful here, as the learned potential that gives it has no dispersion, which layers, chains and molecules need.", "Without the expansion there are no totals. At a fixed lattice, the gap changes by −1.782 meV/K near 300 K. None of these shifts is settled.", "The phonons were calculated in one supercell, of 96 atoms and with one wave vector for its electrons, and interpolated to a mesh of 6×12×18, with a correction for longer polar waves. Halving that mesh moves the shifts at 0 and 300 K by 44 and 16 meV, and the slope by 0.26 meV/K, so they are rough. The sum's broadening, of 20 meV, makes the polar phonons' part of the slope a tenth or two too steep. Some phonons come out imaginary or next to zero from the interpolation, and the imaginary ones are left out. Cl and Hg move so far that anharmonicity, which is left out, probably matters at 300 K. Spin–orbit coupling is left out, which with Hg can change an edge and its shift.", "In a first supercell, of 48 atoms, a phonon branch came out imaginary or nearly so between the calculated wave vectors, so the run was repeated in one of 96 atoms, whose result this is. The first supercell's shifts at a fixed lattice, at 0 and 300 K, were −220 and −647 meV, with a slope of −1.792 meV/K."]}, "run_times": {"this_calculation": ["Our DFT code, r²SCAN single point (12 atoms, 32 k-points): 5 s on 4 vCPUs (AMD EPYC).", "Our DFT code, r²SCAN DFPT permittivity and Born charges with their ground state (12 atoms, 32 k-points, 120-point k-mesh for the field's response in a reduced basis): 78 s on 16 vCPUs (AMD EPYC).", "The learned potential PET-OMAD, relaxation, and quasi-harmonic phonons in supercells (12-atom unit cell): 93 s on 4 vCPUs (Intel Xeon).", "The learned potential PET-MAD, relaxation, and quasi-harmonic phonons in supercells (12-atom unit cell): 1.8 min on 4 vCPUs (Intel Xeon).", "Our DFT code, r²SCAN+rVV10 single point with band energies, 3 runs (12 atoms, 32 k-points): from 29 s (bands at 23 k-points) to 33 s (bands at 10 k-points) on 4 vCPUs (Intel Xeon), summing to 93 s."]}}